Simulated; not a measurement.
{"formula": "RbAgSrCl4", "space_group": "P2_1/m", "property": "refractive index and optical absorption", "method": {"name": "r²SCAN+rVV10 by independent particles, moved to HSE06's gap, without excitons, local fields, phonons or spin–orbit coupling", "program": "dft", "known_error": "In our tests on 54 crystals with direct gaps over 1.2 eV, it missed the refractive index measured below the gap by 3% on average, while Abbe numbers were about a quarter too high, and absorption near the edge was often only half the measured."}, "notes": ["The onsets rest on HSE06's gap, which is too narrow in such halides, and leave out excitons, which lower a real edge and so take back part of that error. In our tests on five, that gap lay from 1.5 eV under the measured edge of absorption to 0.3 above it.", "The remaining notes are on the crystal's structure and ground state.", "r²SCAN+rVV10 puts Cu's and Ag's filled d levels too high, so such a compound's gap is typically 1 to 2 eV too narrow, and can close."], "structure": {"cell": {"a": 6.993, "b": 6.843, "c": 8.923, "beta": 109.58}, "sites": [["Rb", "2e", 0.2691, 0.25, 0.4471], ["Ag", "2e", 0.7406, 0.25, 0.807], ["Sr", "2e", 0.2692, 0.25, 0.9433], ["Cl", "2e", 0.9449, 0.25, 0.6301], ["Cl", "2e", 0.9652, 0.25, 0.0985], ["Cl", "4f", 0.4705, 0.5126, 0.7839]], "relaxed_in": "r²SCAN+rVV10", "starting_structure": "a calculated one from the Alexandria database"}, "values": {"refractive_index_at_long_wavelengths": 1.71, "electronic_permittivity": 2.91, "refractive_index_at_589_nm": 1.73, "refractive_index_at_589_nm_by_polarisation": {"along b": 1.71, "at 46° from c": 1.73, "at 27° from a": 1.76}, "birefringence_at_long_wavelengths": 0.045, "birefringence_at_589_nm": 0.048, "abbe_number": 42, "onset_of_direct_absorption_at_1_per_μm_eV": 4.99, "onset_above_band_gap_eV": 0.34, "onset_of_direct_absorption_at_10_per_μm_eV": 6.33, "direct_absorption_at_589_nm_per_μm": 0, "efficiency_of_an_ideal_solar_cell_0.5_μm_thick_by_direct_absorption_percent": 0.0}, "ground_state": {"method": "r²SCAN+rVV10", "program": "dft", "energy_above_hull_meV_per_atom": 73, "magnetic_order": "none"}, "notes_on_the_results": {"notes": ["Every transition is moved up by 0.93 eV, which makes the least direct gap 4.72 eV, as in HSE06. The band gap in HSE06 is 4.65 eV, and without phonons nothing is absorbed between the two.", "The transition across r²SCAN+rVV10's least direct gap, at Γ, is weak: its Kane energy 2|p|²/m is 0.61 eV, as a mean over polarisations. That is summed over the 2 transitions within about 0.03 eV of the lowest. The first transition at that point whose mean Kane energy is 1 eV or more lies 2.64 eV higher.", "Some polarisation reaches 1 per μm at 4.78 eV, and at 5.24 eV all of them do, a spread of 0.47 eV. The first polarisation lies along b and the last nearly perpendicular to the bc plane, 90° apart.", "Up to 12 eV, the mean ε₂, smoothed by 0.1 eV, has a peak of 4.7 at 9.4 eV."]}, "run_times": {"this_property": ["HSE06 single point with band energies (14 atoms, 18 k-points, bands at 6 k-points): 25 s on 16 vCPUs (Intel Xeon).", "r²SCAN+rVV10 single point with independent-particle optics (14 atoms, 48 k-points, 148 bands, k·p interpolation between the k-points): 3.3 min on 4 vCPUs (Intel Xeon).", "r²SCAN+rVV10 single point with independent-particle optics (14 atoms, 48 k-points, 1 k-point for the optics, 45 empty bands): 54 s on 4 vCPUs (Intel Xeon).", "Together these used 23 vCPU-minutes."]}}